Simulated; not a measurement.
{"material": "amorphous Al₀.₅Si₀.₅O₁.₂₇N₀.₃₂ on InAlAs₂", "family": "amorphous insulators on silicon, germanium and other cubic channels", "design": {"channel": "InAlAs2", "host": "Al", "guest": "Si", "share": 0.5, "nitrogen": 0.2}, "what": "one periodic stack of amorphous Al₀.₅Si₀.₅O₁.₂₇N₀.₃₂ and InAlAs₂(001), with two interfaces", "formula": "Al57In24As40N23O93Si33", "method": "A stack is periodic, with two abrupt interfaces on InAlAs₂(001), and has no native oxide, interlayer, hydrogen or fixed charge. Both of the channel's faces end in Al and In. The insulator has just enough extra anions to take the electrons of the faces' cut bonds. The channel is an unstrained, ordered cell of eight atoms, and not a random alloy. The insulator was melted and quenched between the faces by the learned potential PET-MAD, with every mass set to 25 u, under restraints that keep the channel whole, its back bonds free of anions, the anions apart and the film unpolarised. Then r²SCAN relaxed it for up to about eight steps at one k-point, with the channel's inner planes held, and lined up the two sides by the potentials at their atoms. The insulator's edges are medians over 6 cells of the glass alone, which PET-MAD quenched and r²SCAN relaxed. They are from PBE0 with 1/ε∞ of exact exchange, in one snapshot of PET-MAD's zero-point and 300 K vibrations. The channel's edges are HSE06's at r²SCAN's lattice, with the valence edge raised as spin–orbit coupling raises r²SCAN's. The code is our DFT code, but for the channel's lattice and spin–orbit shift and the glass's ε∞, which are VASP's.", "check_against_measurements": {"summary": "This method failed its check, against internal photoemission from one group on 12 channels and photoemission from seven groups on silicon. Between channels, a change in the insulator's conduction edge over the channel's valence edge was 0.68 eV off (root mean square), where 0.5 was allowed and predicting no change gives 0.70. A change of insulator was 0.69 eV off for electrons, against 0.64, and 0.87 for holes, against 0.92. Without silica, both were about twice as far off as predicting no change. Against internal photoemission, the conduction edges of insulators other than silica lay 0.5 eV too low on silicon, on average, and 0.5 eV too high on germanium. Barriers for holes were 0.7 eV too high on average, and Al₂O₃'s and HfO₂'s on silicon 0.9 to 2.3 eV too high. Nine of the alloy channels weren't compared, SiGe among them. The channel's gap, which the barrier for electrons subtracts, is unchecked, as are the density, the permittivity and the bonds.", "properties": {}}, "caveats": ["The potential feels no long-range field, and it sets where the ions near the interface end up, and so the interface's dipole. Melting eight pairs again in r²SCAN moved their mean barriers by up to 0.7 eV, and the standard errors leave that out.", "A stack has a gap if r²SCAN gives it over 0.3 eV at its one k-point. The others are averaged in, and the mean is unsound if they are the majority.", "By our own rule, a cell is partly crystallised if its cations' strongest Bragg peak is over half a perfect crystal's. Glassy ones have 0.15 to 0.4 of it, and some lie between.", "The hybrid's gaps of these glasses can miss those of real films by about 2 eV either way. Silica's is 9.9 eV against a measured 8.9 (Afanas'ev and Stesmans, 2000)."], "against_photoemission": "This very pair wasn't compared. In the check's Al₂O₃ on InAlAs₂, the insulator's conduction edge over the channel's valence edge is 0.50 eV below one group's measured value, and the barrier for holes is 1.56 eV above what follows from that group's gap of the insulator. Nitrogen moves the valence edge, and this design may miss by another amount.", "this_stack": {"electron_barrier_ev": 2.414, "hole_barrier_ev": 3.119, "r2scan_gap_at_one_k_point_ev": 1.607}, "mean_of_all_stacks": {"electron_barrier_ev": 2.315, "hole_barrier_ev": 3.218, "percent_with_a_gap": 100.0}, "partly_crystallised": false, "strongest_bragg_peak_of_the_cations": 0.156, "mean_atom_of_the_channel_faces": {"bonds_to_insulator_anions": 2.062, "bonds_to_insulator_cations": 0.125, "bonds_along_the_face": 0.0, "share_with_under_four_bonds": 0.062}, "largest_force_left_ev_angstrom": 0.127, "quench_ps": 13.8, "structure_from_learned_potential": {"lattice_angstrom": [[11.771, 0.0, 0.0], [0.0, 11.771, 0.0], [0.0, 0.0, 32.856]], "sites_fractional": [["Al", 0.9786, 0.9951, 0.4582], ["In", 0.2764, 0.2737, 0.4417], ["Al", 0.9916, 0.4999, 0.4478], ["In", 0.2817, 0.7614, 0.453], ["Al", 0.5287, 0.9906, 0.4602], ["In", 0.7679, 0.2681, 0.4467], ["Al", 0.465, 0.5158, 0.4356], ["In", 0.7582, 0.7777, 0.4556], ["As", 0.1056, 0.3711, 0.4039], ["As", 0.3942, 0.1204, 0.4037], ["As", 0.1158, 0.88, 0.4132], ["As", 0.3623, 0.6405, 0.3915], ["As", 0.6126, 0.3833, 0.4048], ["As", 0.8932, 0.1262, 0.4039], ["As", 0.614, 0.8728, 0.4038], ["As", 0.888, 0.6424, 0.4066], ["Al", 0.0002, 0.2469, 0.3573], ["In", 0.2477, 0.0027, 0.3614], ["Al", 0.0067, 0.7581, 0.3613], ["In", 0.2369, 0.4915, 0.3559], ["Al", 0.5005, 0.2495, 0.3593], ["In", 0.7506, 0.0013, 0.3596], ["Al", 0.5026, 0.7541, 0.3563], ["In", 0.7549, 0.5086, 0.3607], ["As", 0.1142, 0.125, 0.3135], ["As", 0.3858, 0.375, 0.3135], ["As", 0.1142, 0.625, 0.3135], ["As", 0.3858, 0.875, 0.3135], ["As", 0.6142, 0.125, 0.3135], ["As", 0.8858, 0.375, 0.3135], ["As", 0.6142, 0.625, 0.3135], ["As", 0.8858, 0.875, 0.3135], ["Al", 0.0, 0.0, 0.2687], ["In", 0.25, 0.25, 0.2687], ["Al", 0.0, 0.5, 0.2687], ["In", 0.25, 0.75, 0.2687], ["Al", 0.5, 0.0, 0.2687], ["In", 0.75, 0.25, 0.2687], ["Al", 0.5, 0.5, 0.2687], ["In", 0.75, 0.75, 0.2687], ["As", 0.1142, 0.375, 0.2239], ["As", 0.3858, 0.125, 0.2239], ["As", 0.1142, 0.875, 0.2239], ["As", 0.3858, 0.625, 0.2239], ["As", 0.6142, 0.375, 0.2239], ["As", 0.8858, 0.125, 0.2239], ["As", 0.6142, 0.875, 0.2239], ["As", 0.8858, 0.625, 0.2239], ["Al", 0.0, 0.25, 0.1791], ["In", 0.25, 0.0, 0.1791], ["Al", 0.0, 0.75, 0.1791], ["In", 0.25, 0.5, 0.1791], ["Al", 0.5, 0.25, 0.1791], ["In", 0.75, 0.0, 0.1791], ["Al", 0.5, 0.75, 0.1791], ["In", 0.75, 0.5, 0.1791], ["As", 0.1142, 0.125, 0.1343], ["As", 0.3858, 0.375, 0.1343], ["As", 0.1142, 0.625, 0.1343], ["As", 0.3858, 0.875, 0.1343], ["As", 0.6142, 0.125, 0.1343], ["As", 0.8858, 0.375, 0.1343], ["As", 0.6142, 0.625, 0.1343], ["As", 0.8858, 0.875, 0.1343], ["Al", 0.9939, 0.0023, 0.0882], ["In", 0.2509, 0.2489, 0.0904], ["Al", 0.0041, 0.5008, 0.0904], ["In", 0.2559, 0.7482, 0.0848], ["Al", 0.4911, 0.0044, 0.0901], ["In", 0.7578, 0.2417, 0.0899], ["Al", 0.5078, 0.4961, 0.0907], ["In", 0.7551, 0.7474, 0.0885], ["As", 0.1237, 0.3819, 0.0469], ["As", 0.3712, 0.1206, 0.0436], ["As", 0.0985, 0.8734, 0.0447], ["As", 0.4142, 0.6232, 0.0454], ["As", 0.6153, 0.363, 0.045], ["As", 0.8884, 0.1313, 0.0368], ["As", 0.6197, 0.8883, 0.048], ["As", 0.9038, 0.6297, 0.0418], ["Al", 0.027, 0.2619, 0.9968], ["In", 0.2018, 0.0223, 0.9993], ["Al", 0.0465, 0.7224, 0.9907], ["In", 0.2657, 0.5058, 0.0035], ["Al", 0.4848, 0.25, 0.9989], ["In", 0.7094, 0.0356, 0.9991], ["Al", 0.4995, 0.7831, 0.0025], ["In", 0.7898, 0.4629, 0.0121], ["N", 0.1268, 0.1712, 0.9648], ["Si", 0.2765, 0.7634, 0.9647], ["Al", 0.5473, 0.4493, 0.7784], ["O", 0.6445, 0.9469, 0.4923], ["O", 0.1918, 0.364, 0.9226], ["O", 0.3608, 0.1545, 0.9229], ["N", 0.491, 0.7195, 0.5457], ["O", 0.525, 0.1331, 0.4777], ["Si", 0.4427, 0.3016, 0.8564], ["Al", 0.3896, 0.4173, 0.5149], ["Si", 0.1708, 0.5835, 0.5202], ["O", 0.1357, 0.6172, 0.8204], ["N", 0.2892, 0.2751, 0.7032], ["O", 0.1965, 0.8753, 0.9498], ["Si", 0.3718, 0.7305, 0.6426], ["N", 0.6324, 0.7514, 0.7259], ["O", 0.7354, 0.754, 0.6546], ["N", 0.993, 0.7687, 0.9401], ["O", 0.3725, 0.4199, 0.4607], ["Si", 0.7657, 0.6633, 0.5505], ["O", 0.4861, 0.1502, 0.686], ["O", 0.6806, 0.5071, 0.761], ["O", 0.1054, 0.1639, 0.6415], ["O", 0.9523, 0.5462, 0.7767], ["O", 0.1913, 0.2109, 0.7777], ["N", 0.1517, 0.7963, 0.8743], ["Al", 0.7553, 0.5876, 0.6421], ["N", 0.8611, 0.6046, 0.6927], ["Al", 0.7107, 0.0992, 0.5852], ["Al", 0.5663, 0.2736, 0.7076], ["O", 0.5078, 0.5005, 0.5229], ["Si", 0.7166, 0.0725, 0.7661], ["O", 0.8702, 0.8373, 0.7171], ["Al", 0.7505, 0.0086, 0.8982], ["O", 0.2171, 0.3021, 0.5897], ["O", 0.0371, 0.9829, 0.9128], ["Al", 0.1713, 0.9316, 0.581], ["O", 0.3258, 0.5187, 0.6976], ["Si", 0.6026, 0.7942, 0.6785], ["N", 0.9727, 0.747, 0.6491], ["O", 0.701, 0.1014, 0.6404], ["Si", 0.0984, 0.6622, 0.8643], ["Si", 0.4967, 0.1672, 0.5245], ["O", 0.1559, 0.6629, 0.7457], ["Si", 0.8568, 0.7489, 0.68], ["O", 0.8375, 0.0236, 0.8573], ["N", 0.3624, 0.3511, 0.9762], ["O", 0.7557, 0.0172, 0.717], ["N", 0.2945, 0.8826, 0.5529], ["Si", 0.8984, 0.6878, 0.9128], ["N", 0.6368, 0.9096, 0.8819], ["O", 0.7451, 0.929, 0.9475], ["Al", 0.3033, 0.1044, 0.8753], ["O", 0.4602, 0.3681, 0.66], ["Si", 0.5409, 0.4499, 0.6323], ["Si", 0.1262, 0.4317, 0.8879], ["Al", 0.1552, 0.2406, 0.8289], ["Al", 0.2208, 0.622, 0.6984], ["O", 0.8668, 0.4311, 0.4667], ["O", 0.5799, 0.9278, 0.6756], ["O", 0.9368, 0.3725, 0.9759], ["O", 0.2452, 0.4609, 0.5295], ["O", 0.7634, 0.2524, 0.8474], ["O", 0.8392, 0.1397, 0.7789], ["O", 0.2519, 0.0471, 0.4955], ["N", 0.1893, 0.6651, 0.9866], ["Al", 0.1509, 0.3511, 0.5468], ["O", 0.9262, 0.9628, 0.6505], ["Si", 0.3453, 0.1457, 0.6809], ["O", 0.8179, 0.7821, 0.559], ["N", 0.9504, 0.6668, 0.8651], ["O", 0.5352, 0.6554, 0.8741], ["O", 0.1038, 0.5589, 0.6721], ["O", 0.7196, 0.3727, 0.5267], ["Si", 0.3815, 0.3956, 0.7013], ["Al", 0.8208, 0.5663, 0.7496], ["O", 0.4311, 0.0561, 0.5429], ["O", 0.0126, 0.3838, 0.5561], ["Al", 0.878, 0.1504, 0.8359], ["O", 0.3507, 0.7116, 0.9285], ["Si", 0.9035, 0.4361, 0.9321], ["O", 0.4189, 0.3957, 0.8908], ["O", 0.1792, 0.4295, 0.7555], ["O", 0.0094, 0.1962, 0.8149], ["O", 0.9289, 0.1931, 0.8977], ["Al", 0.6284, 0.6629, 0.7717], ["Si", 0.6731, 0.8268, 0.9219], ["O", 0.3158, 0.7078, 0.5984], ["Si", 0.4855, 0.7012, 0.8321], ["O", 0.5534, 0.3091, 0.9479], ["O", 0.1498, 0.9125, 0.6366], ["O", 0.1601, 0.1526, 0.8748], ["O", 0.5549, 0.1182, 0.9787], ["N", 0.4836, 0.3761, 0.7371], ["Si", 0.2586, 0.8456, 0.8419], ["Al", 0.5394, 0.6601, 0.595], ["O", 0.8893, 0.5698, 0.9418], ["O", 0.0347, 0.0637, 0.5017], ["Al", 0.4844, 0.6589, 0.9227], ["O", 0.6411, 0.1628, 0.7339], ["N", 0.2857, 0.7563, 0.6802], ["Si", 0.6726, 0.3056, 0.5651], ["O", 0.1488, 0.5661, 0.8954], ["N", 0.0231, 0.891, 0.5765], ["O", 0.7658, 0.7286, 0.913], ["O", 0.6381, 0.5166, 0.6582], ["O", 0.3228, 0.1443, 0.6313], ["Al", 0.6269, 0.2107, 0.8309], ["N", 0.8667, 0.9146, 0.4873], ["O", 0.0947, 0.6035, 0.5608], ["O", 0.7777, 0.1416, 0.4898], ["O", 0.9922, 0.0768, 0.72], ["Si", 0.1513, 0.1158, 0.5175], ["O", 0.5698, 0.792, 0.8092], ["N", 0.6187, 0.0785, 0.8062], ["Si", 0.346, 0.746, 0.5505], ["Al", 0.8932, 0.9816, 0.7013], ["Al", 0.1054, 0.5422, 0.7768], ["O", 0.3603, 0.7504, 0.8379], ["O", 0.5359, 0.344, 0.8207], ["Al", 0.2213, 0.9001, 0.6869], ["O", 0.4626, 0.5393, 0.6089], ["O", 0.2116, 0.8519, 0.7953], ["O", 0.5339, 0.2055, 0.8747], ["O", 0.0894, 0.5583, 0.4813], ["O", 0.7802, 0.383, 0.9231], ["N", 0.5116, 0.7404, 0.6424], ["O", 0.9898, 0.4142, 0.896], ["Al", 0.6367, 0.9288, 0.8259], ["Si", 0.0886, 0.8585, 0.9164], ["O", 0.4161, 0.2776, 0.5265], ["O", 0.3368, 0.2257, 0.842], ["O", 0.8619, 0.5627, 0.5427], ["Si", 0.1204, 0.796, 0.7637], ["O", 0.5057, 0.6394, 0.4624], ["Al", 0.9874, 0.1714, 0.7624], ["O", 0.9998, 0.7838, 0.7856], ["O", 0.704, 0.1418, 0.9189], ["O", 0.052, 0.2728, 0.7244], ["Si", 0.2058, 0.1819, 0.6097], ["Al", 0.0555, 0.1275, 0.9131], ["O", 0.4981, 0.5313, 0.9483], ["Al", 0.9012, 0.8954, 0.5443], ["Al", 0.6229, 0.0611, 0.6884], ["Al", 0.0176, 0.1857, 0.6812], ["O", 0.1735, 0.0891, 0.5691], ["O", 0.7437, 0.9327, 0.7846], ["N", 0.2712, 0.6826, 0.5116], ["Si", 0.3497, 0.9711, 0.5182], ["N", 0.6943, 0.6341, 0.506], ["O", 0.1177, 0.8736, 0.7234], ["O", 0.3084, 0.9658, 0.8584], ["N", 0.7818, 0.6906, 0.7833], ["O", 0.507, 0.5939, 0.7974], ["O", 0.7768, 0.2493, 0.5963], ["Si", 0.9833, 0.6023, 0.6592], ["O", 0.2922, 0.028, 0.697], ["N", 0.6111, 0.1797, 0.5555], ["Al", 0.7932, 0.2522, 0.9005], ["O", 0.9108, 0.5399, 0.6213], ["O", 0.6771, 0.3023, 0.6727], ["O", 0.15, 0.3831, 0.8431], ["O", 0.3646, 0.8363, 0.9938], ["Al", 0.5525, 0.1684, 0.9274], ["O", 0.6921, 0.6242, 0.591], ["Al", 0.9796, 0.5164, 0.5719], ["Al", 0.7802, 0.4891, 0.5044], ["Al", 0.7565, 0.8177, 0.7529], ["Si", 0.4553, 0.4056, 0.9397], ["Si", 0.5434, 0.628, 0.5093], ["Si", 0.0114, 0.8751, 0.6274], ["Si", 0.7605, 0.0133, 0.5022], ["Al", 0.9179, 0.6798, 0.8098], ["O", 0.6035, 0.3808, 0.5964], ["Si", 0.7639, 0.2304, 0.6469], ["O", 0.1675, 0.2484, 0.5074], ["O", 0.7903, 0.0077, 0.5538], ["O", 0.5721, 0.7647, 0.9517], ["O", 0.8847, 0.2235, 0.6664], ["Al", 0.2601, 0.2544, 0.9474], ["O", 0.4098, 0.9068, 0.4794], ["Si", 0.1868, 0.2996, 0.7403]]}, "structure_after_r2scan": {"lattice_angstrom": [[11.771, 0.0, 0.0], [0.0, 11.771, 0.0], [0.0, 0.0, 32.856]], "sites_fractional": [["Al", 0.9747, 0.9855, 0.4576], ["In", 0.2727, 0.2653, 0.4412], ["Al", 0.9893, 0.4918, 0.4475], ["In", 0.2781, 0.752, 0.453], ["Al", 0.5277, 0.9773, 0.4607], ["In", 0.7657, 0.2575, 0.4467], ["Al", 0.4628, 0.5082, 0.435], ["In", 0.7563, 0.7644, 0.4556], ["As", 0.1039, 0.3643, 0.4039], ["As", 0.3928, 0.1155, 0.4033], ["As", 0.1139, 0.873, 0.4132], ["As", 0.3598, 0.6357, 0.3914], ["As", 0.6116, 0.3762, 0.4054], ["As", 0.8927, 0.1204, 0.4034], ["As", 0.614, 0.865, 0.4041], ["As", 0.8877, 0.6356, 0.4063], ["Al", 0.9973, 0.2437, 0.3568], ["In", 0.2448, 0.9991, 0.3616], ["Al", 0.0047, 0.755, 0.3611], ["In", 0.2334, 0.4872, 0.3559], ["Al", 0.4975, 0.2469, 0.3589], ["In", 0.7477, 0.9976, 0.3597], ["Al", 0.5, 0.7504, 0.3564], ["In", 0.7515, 0.5041, 0.361], ["As", 0.1142, 0.125, 0.3135], ["As", 0.3858, 0.375, 0.3135], ["As", 0.1142, 0.625, 0.3135], ["As", 0.3858, 0.875, 0.3135], ["As", 0.6142, 0.125, 0.3135], ["As", 0.8858, 0.375, 0.3135], ["As", 0.6142, 0.625, 0.3135], ["As", 0.8858, 0.875, 0.3135], ["Al", 0.0, 0.0, 0.2687], ["In", 0.25, 0.25, 0.2687], ["Al", 0.0, 0.5, 0.2687], ["In", 0.25, 0.75, 0.2687], ["Al", 0.5, 0.0, 0.2687], ["In", 0.75, 0.25, 0.2687], ["Al", 0.5, 0.5, 0.2687], ["In", 0.75, 0.75, 0.2687], ["As", 0.1142, 0.375, 0.2239], ["As", 0.3858, 0.125, 0.2239], ["As", 0.1142, 0.875, 0.2239], ["As", 0.3858, 0.625, 0.2239], ["As", 0.6142, 0.375, 0.2239], ["As", 0.8858, 0.125, 0.2239], ["As", 0.6142, 0.875, 0.2239], ["As", 0.8858, 0.625, 0.2239], ["Al", 0.0, 0.25, 0.1791], ["In", 0.25, 0.0, 0.1791], ["Al", 0.0, 0.75, 0.1791], ["In", 0.25, 0.5, 0.1791], ["Al", 0.5, 0.25, 0.1791], ["In", 0.75, 0.0, 0.1791], ["Al", 0.5, 0.75, 0.1791], ["In", 0.75, 0.5, 0.1791], ["As", 0.1142, 0.125, 0.1343], ["As", 0.3858, 0.375, 0.1343], ["As", 0.1142, 0.625, 0.1343], ["As", 0.3858, 0.875, 0.1343], ["As", 0.6142, 0.125, 0.1343], ["As", 0.8858, 0.375, 0.1343], ["As", 0.6142, 0.625, 0.1343], ["As", 0.8858, 0.875, 0.1343], ["Al", 0.9973, 0.999, 0.088], ["In", 0.2537, 0.2456, 0.09], ["Al", 0.0062, 0.4971, 0.09], ["In", 0.2569, 0.7462, 0.0851], ["Al", 0.4939, 0.0011, 0.0898], ["In", 0.7587, 0.2399, 0.0897], ["Al", 0.5092, 0.4935, 0.0906], ["In", 0.757, 0.7449, 0.0891], ["As", 0.1235, 0.3752, 0.0463], ["As", 0.3716, 0.1125, 0.0429], ["As", 0.0994, 0.867, 0.044], ["As", 0.4125, 0.6189, 0.0452], ["As", 0.6119, 0.3563, 0.0449], ["As", 0.8899, 0.1254, 0.0377], ["As", 0.6187, 0.8797, 0.048], ["As", 0.9042, 0.6271, 0.0419], ["Al", 0.0254, 0.2529, 0.9967], ["In", 0.205, 0.0129, 0.9973], ["Al", 0.0458, 0.7122, 0.9899], ["In", 0.2668, 0.4966, 0.0029], ["Al", 0.4859, 0.2379, 0.998], ["In", 0.7176, 0.0217, 0.0001], ["Al", 0.4976, 0.7768, 0.002], ["In", 0.7848, 0.4618, 0.014], ["N", 0.1222, 0.1619, 0.9642], ["Si", 0.2758, 0.7538, 0.9643], ["Al", 0.5447, 0.4331, 0.7783], ["O", 0.6414, 0.9342, 0.4934], ["O", 0.193, 0.3509, 0.9214], ["O", 0.3463, 0.1358, 0.9245], ["N", 0.4888, 0.7058, 0.5458], ["O", 0.5248, 0.12, 0.4772], ["Si", 0.4483, 0.2848, 0.8581], ["Al", 0.3878, 0.4055, 0.5136], ["Si", 0.1697, 0.5709, 0.5201], ["O", 0.1315, 0.6025, 0.8195], ["N", 0.2854, 0.2622, 0.7015], ["O", 0.1952, 0.8638, 0.9485], ["Si", 0.3677, 0.7162, 0.6428], ["N", 0.6288, 0.736, 0.7254], ["O", 0.731, 0.7392, 0.654], ["N", 0.9923, 0.7556, 0.9392], ["O", 0.3698, 0.4115, 0.4596], ["Si", 0.7635, 0.6501, 0.5505], ["O", 0.4815, 0.135, 0.6848], ["O", 0.6775, 0.4908, 0.7608], ["O", 0.1008, 0.1487, 0.6401], ["O", 0.9483, 0.5313, 0.7762], ["O", 0.2083, 0.2052, 0.7786], ["N", 0.1485, 0.7823, 0.8732], ["Al", 0.7525, 0.5714, 0.6415], ["N", 0.8572, 0.5891, 0.6918], ["Al", 0.7101, 0.0865, 0.585], ["Al", 0.5607, 0.258, 0.7074], ["O", 0.5065, 0.4881, 0.5215], ["Si", 0.7104, 0.0563, 0.7656], ["O", 0.8653, 0.8218, 0.7162], ["Al", 0.7582, 0.9925, 0.8976], ["O", 0.2131, 0.2889, 0.5892], ["O", 0.0353, 0.9704, 0.9128], ["Al", 0.1686, 0.9182, 0.5809], ["O", 0.3239, 0.5061, 0.6959], ["Si", 0.599, 0.7789, 0.6782], ["N", 0.9682, 0.731, 0.6483], ["O", 0.7013, 0.0872, 0.6402], ["Si", 0.0951, 0.6476, 0.8635], ["Si", 0.4956, 0.1544, 0.5238], ["O", 0.1503, 0.6492, 0.7449], ["Si", 0.8524, 0.7333, 0.6793], ["O", 0.8404, 0.0041, 0.8554], ["N", 0.3627, 0.3382, 0.9758], ["O", 0.749, 0.0012, 0.716], ["N", 0.2925, 0.8696, 0.5528], ["Si", 0.8962, 0.6753, 0.9125], ["N", 0.6388, 0.8989, 0.8821], ["O", 0.7478, 0.916, 0.9475], ["Al", 0.303, 0.0876, 0.8758], ["O", 0.4587, 0.3524, 0.6598], ["Si", 0.5375, 0.4345, 0.6317], ["Si", 0.1243, 0.4168, 0.8872], ["Al", 0.153, 0.2236, 0.8275], ["Al", 0.2165, 0.6071, 0.6981], ["O", 0.8643, 0.4218, 0.4657], ["O", 0.5763, 0.9125, 0.6743], ["O", 0.9336, 0.363, 0.9769], ["O", 0.2436, 0.4478, 0.5285], ["O", 0.7683, 0.2365, 0.8453], ["O", 0.8338, 0.1235, 0.7776], ["O", 0.2499, 0.0333, 0.4949], ["N", 0.1886, 0.6561, 0.9862], ["Al", 0.1493, 0.3382, 0.546], ["O", 0.9173, 0.9447, 0.6481], ["Si", 0.3406, 0.132, 0.68], ["O", 0.8136, 0.7698, 0.5589], ["N", 0.9473, 0.6524, 0.8647], ["O", 0.5334, 0.6418, 0.8742], ["O", 0.1007, 0.5438, 0.6709], ["O", 0.7186, 0.3597, 0.5264], ["Si", 0.3784, 0.3823, 0.7006], ["Al", 0.817, 0.5506, 0.7493], ["O", 0.4287, 0.0442, 0.5424], ["O", 0.0107, 0.3711, 0.5542], ["Al", 0.8841, 0.1316, 0.8354], ["O", 0.3508, 0.7008, 0.9285], ["Si", 0.9016, 0.4257, 0.9331], ["O", 0.4238, 0.3824, 0.8912], ["O", 0.173, 0.4173, 0.7528], ["O", 0.0128, 0.172, 0.8105], ["O", 0.9375, 0.1793, 0.8909], ["Al", 0.6249, 0.6474, 0.7714], ["Si", 0.6725, 0.8159, 0.922], ["O", 0.3136, 0.6942, 0.5983], ["Si", 0.483, 0.6859, 0.8321], ["O", 0.5573, 0.3007, 0.9492], ["O", 0.1446, 0.8974, 0.6364], ["O", 0.1597, 0.1341, 0.8719], ["O", 0.5648, 0.1091, 0.9786], ["N", 0.4786, 0.3615, 0.737], ["Si", 0.2564, 0.8302, 0.8412], ["Al", 0.5362, 0.6443, 0.5948], ["O", 0.8865, 0.5591, 0.9421], ["O", 0.033, 0.0527, 0.5006], ["Al", 0.4842, 0.6474, 0.9229], ["O", 0.634, 0.1458, 0.7337], ["N", 0.2814, 0.7423, 0.6802], ["Si", 0.6703, 0.2919, 0.5645], ["O", 0.148, 0.5515, 0.894], ["N", 0.0213, 0.8762, 0.5754], ["O", 0.7637, 0.7162, 0.9128], ["O", 0.6347, 0.5012, 0.6575], ["O", 0.319, 0.1293, 0.6303], ["Al", 0.6301, 0.1959, 0.8311], ["N", 0.8643, 0.902, 0.4867], ["O", 0.0938, 0.5894, 0.5608], ["O", 0.7772, 0.1272, 0.4886], ["O", 0.9823, 0.0606, 0.7167], ["Si", 0.1498, 0.103, 0.5168], ["O", 0.5673, 0.7773, 0.8096], ["N", 0.6164, 0.0645, 0.8065], ["Si", 0.3439, 0.733, 0.5504], ["Al", 0.8839, 0.9646, 0.6987], ["Al", 0.1009, 0.5282, 0.7759], ["O", 0.3566, 0.7329, 0.837], ["O", 0.5387, 0.3277, 0.8213], ["Al", 0.2156, 0.8859, 0.6867], ["O", 0.4594, 0.5233, 0.608], ["O", 0.2094, 0.8366, 0.7944], ["O", 0.5432, 0.1931, 0.8773], ["O", 0.0871, 0.5484, 0.4812], ["O", 0.7817, 0.3689, 0.9214], ["N", 0.5075, 0.724, 0.6424], ["O", 0.9889, 0.4016, 0.8974], ["Al", 0.6339, 0.9147, 0.8261], ["Si", 0.0869, 0.8457, 0.9154], ["O", 0.416, 0.2658, 0.5252], ["O", 0.3449, 0.2074, 0.844], ["O", 0.8607, 0.5508, 0.5422], ["Si", 0.1162, 0.7818, 0.7633], ["O", 0.505, 0.6301, 0.4622], ["Al", 0.9754, 0.1513, 0.7595], ["O", 0.9961, 0.7702, 0.7855], ["O", 0.7234, 0.1302, 0.919], ["O", 0.0529, 0.2501, 0.7252], ["Si", 0.2024, 0.1682, 0.6089], ["Al", 0.059, 0.1141, 0.9116], ["O", 0.4967, 0.5204, 0.9489], ["Al", 0.8985, 0.8816, 0.544], ["Al", 0.6176, 0.0462, 0.6877], ["Al", 0.0149, 0.1717, 0.68], ["O", 0.1707, 0.0761, 0.5682], ["O", 0.7373, 0.9172, 0.7836], ["N", 0.2697, 0.6701, 0.5113], ["Si", 0.3476, 0.9583, 0.5181], ["N", 0.6927, 0.6217, 0.5058], ["O", 0.1123, 0.86, 0.7231], ["O", 0.3082, 0.9492, 0.8576], ["N", 0.7783, 0.6751, 0.7826], ["O", 0.5046, 0.5783, 0.7975], ["O", 0.7746, 0.2359, 0.5959], ["Si", 0.9796, 0.5868, 0.6586], ["O", 0.2861, 0.0147, 0.6961], ["N", 0.6101, 0.1657, 0.5549], ["Al", 0.8054, 0.2424, 0.8974], ["O", 0.9077, 0.5236, 0.6206], ["O", 0.6732, 0.2858, 0.6729], ["O", 0.1432, 0.3655, 0.8424], ["O", 0.3631, 0.83, 0.9926], ["Al", 0.5797, 0.1633, 0.929], ["O", 0.6896, 0.6092, 0.5906], ["Al", 0.9781, 0.5026, 0.5712], ["Al", 0.7786, 0.4768, 0.504], ["Al", 0.7525, 0.802, 0.7525], ["Si", 0.4559, 0.394, 0.9402], ["Si", 0.5418, 0.6164, 0.509], ["Si", 0.0071, 0.8589, 0.6262], ["Si", 0.7582, 0.0001, 0.502], ["Al", 0.9139, 0.6656, 0.8095], ["O", 0.6011, 0.3662, 0.5959], ["Si", 0.7617, 0.2174, 0.6468], ["O", 0.1676, 0.2356, 0.5065], ["O", 0.7893, 0.9953, 0.5536], ["O", 0.5712, 0.7546, 0.9517], ["O", 0.8841, 0.2189, 0.6655], ["Al", 0.2581, 0.2421, 0.9473], ["O", 0.4079, 0.8938, 0.4793], ["Si", 0.1873, 0.2853, 0.7403]]}, "definitions": "The barrier for holes is the channel's valence edge less the insulator's, and that for electrons is the insulator's conduction edge less the channel's. By our own rule, the glass's valence edge passes over one filled level for every 20 anions, which in oxides usually puts it 0.2 to 0.7 eV under the highest, and with nitrogen can put it further. Its conduction edge passes over up to as many empty levels that are spread over fewer than ten atoms.", "run_times": ["r²SCAN and HSE06 on the channel's crystal in our DFT code (8 atoms): 322 s on 16 vCPUs (Intel Xeon).", "melt, quench and vibrations of the glass with PET-MAD, 6 runs (124 atoms): 2,225 to 3,241 s each on 4 vCPUs (AMD EPYC).", "r²SCAN relaxation of the glass in our DFT code, 6 runs (124 atoms): 115 to 308 s each on 16 vCPUs (AMD EPYC, Intel Xeon).", "levels of the glass in our DFT code, once with HSE06 and twice with dielectric-dependent PBE0, 6 runs (124 atoms): 202 to 381 s each on 16 vCPUs (AMD EPYC, Intel Xeon).", "melt and quench of the insulator on the channel with PET-MAD, 10 runs (270 atoms): 601 to 1,486 s each on 16 vCPUs (AMD EPYC, Intel Xeon).", "r²SCAN relaxation of the stack in our DFT code, 10 runs (270 atoms): 194 to 520 s each on 16 vCPUs (AMD EPYC, Intel Xeon)."]}